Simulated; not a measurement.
{"formula": "Ba5AgAu4", "space_group": "P4/mmm", "property": "electric field gradients and quadrupole couplings", "method": {"name": "r²SCAN", "program": "dft", "known_error": "In our tests on 74 crystals, 83 quadrupole couplings of various elements lay typically 10% from the measured ones, and within 25% four times in five, though small ones can be far off."}, "notes": ["Spin–orbit coupling is left out, which can move the gradients at and beside Au. In our tests it moved some heavy elements' by next to nothing, and Bi's in Bi₂Se₃ by over half."], "caution": "Some of these results are doubtful; see the notes after them.", "structure": {"cell": {"a": 3.998, "c": 20.025}, "sites": [["Ba", "1a", 0, 0, 0], ["Ba", "2g", 0, 0, 0.1985], ["Ba", "2g", 0, 0, 0.3952], ["Ag", "1d", 0.5, 0.5, 0.5], ["Au", "2h", 0.5, 0.5, 0.0989], ["Au", "2h", 0.5, 0.5, 0.2984]], "relaxed_in": "r²SCAN", "starting_structure": "a calculated one from the Alexandria database"}, "values": {"sites": null}, "ground_state": {"method": "r²SCAN", "program": "dft", "energy_above_hull_meV_per_atom": 30, "magnetic_order": "none"}, "notes_on_the_results": {"notes": ["The gradients are for atoms at rest. Vzz is the tensor's principal value of largest size, in 10²¹ V/m², and η its asymmetry. C_Q is the size of eQVzz/h, for ¹⁹⁷Au, which has spin 3/2 and Q = +547 mb (Stone, IAEA, INDC(NDS)-0833, 2021). A site's number counts its element's sites in the structure's order. None is given as a value, since a gradient at Au didn't settle.", "The gradient at Au1 didn't settle, since its Vzz of about −0.30 changes by 0.13 on a coarser mesh of k-points.", "The gradient at Au2 didn't settle, since its Vzz of about −0.36 changes by 0.18 on a coarser mesh of k-points.", "Vzz at other sites: Ba1 +0.62, Ba2 +0.48, Ba3 −0.75, Ag +0.38. Vzz at Ba2 and Ag is unsure, since it changes much with the k-points.", "At another element's site that isn't called unsure, a coarser mesh of k-points may change the gradient by up to a quarter, or by 0.04 × 10²¹ V/m² where it is small."]}, "run_times": {"this_property": ["r²SCAN single point with electric field gradients, 2 runs (10 atoms, 800 eV cutoff): 36 s (576 k-points) and 58 s (1,350 k-points) on 16 vCPUs (AMD EPYC)."]}}